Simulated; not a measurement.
{"formula": "MnTe2", "space_group": "Pa-3", "property": "Bader charges", "method": {"name": "r²SCAN+rVV10, with Bader's analysis of the density", "program": "our DFT code", "known_error": "In our tests on over 100 crystals, our DFT code's and VASP's mean charges of an element differed by 0.01 e in the median, and by about 0.3 e at most, in perchlorates, where our DFT code's match a calculation with all the electrons."}, "notes": ["A Bader charge is not an oxidation state: in a salt it's usually smaller, and in an alloy it also counts how the atoms share the space.", "Our own script averages the atoms' charges, and gives any maximum of the density on a bond between two like atoms of a non-metal or metalloid to those atoms.", "Electrons between the atoms, as in an electride, count as an atom's unless the density has a maximum there.", "The values leave out spin–orbit coupling.", "The remaining notes are on the crystal's structure and ground state.", "r²SCAN+rVV10 can give a metal moments that are too large, or that the real one lacks, and can choose the wrong order.", "r²SCAN's large moments on Mn made several metals' volumes over 5% too large in our tests."], "caution": "The crystal's structure or ground state is in some doubt; see the notes after the results.", "values": {"mean_charges_e": {"Mn": 0.98, "Te": -0.49}, "mean_basin_volumes_Å3": {"Mn": 14.0, "Te": 34.0}}, "structure": {"cell": {"a": 6.898}, "sites": [["Mn", "4a", 0, 0, 0], ["Te", "8c", 0.3837, 0.3837, 0.3837]], "relaxed_in": "r²SCAN+rVV10", "starting_structure": "a measured one from the Crystallography Open Database"}, "ground_state": {"method": "r²SCAN+rVV10", "program": "our DFT code", "energy_above_hull_meV_per_atom": 0, "magnetic_order": "antiferromagnetic"}, "notes_on_the_results": {"notes": ["The remaining notes are on the crystal's structure and ground state.", "In its magnetic order, a distortion strains the crystal by up to 0.3%, which is averaged out in the structure that is given.", "The ground state's bands, in r²SCAN+rVV10, touch or overlap only slightly, and that functional can close a real gap."]}, "run_times": {"this_property": ["Our DFT code, r²SCAN+rVV10 single point with Bader charges (12 atoms, 250 k-points, spin-polarised): 56 s on 16 vCPUs (AMD EPYC)."]}}